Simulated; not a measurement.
{"formula": "V6Cr5Ru", "space_group": "Immm", "property": "orbital make-up of the electronic states", "method": {"name": "r²SCAN, with Löwdin's projections of the states", "program": "our DFT code", "known_error": "In our tests on 61 crystals, our DFT code and VASP agreed within 0.05 eV on a centre and 1 point on a share nine times in ten, but another choice of orbitals often changes a share by 10 to 60% of itself, and typically moves a centre by 0.1 eV, or by 0.3 for an early metal's d and 0.7 for a metal's p."}, "notes": ["Our DFT code projects the states on free atoms' orbitals, made orthogonal by Löwdin's method, and our own script averages over energy, so counts and shares are approximate.", "A shell's centre is the mean energy of the middle 80% of its filled states, over all its element's atoms, and its marks are the means around their 10% and 90% points. Its count includes its share of the bonds, so a formally empty shell has one too.", "Energies are from the Fermi level, and states are counted down to −12 eV, or −17 for V 3d and Cr 3d. A shell may have gaps between its marks, so its centre is a mean and needn't be a level. Weight in a distant band can pull a mark far out, and the centre too.", "Densities of states are of both spins, and are converged to about 5%, except beside narrow peaks and in dips. Those at the Fermi level are averaged over about 0.1 eV, so beside a steep edge they take in its tail.", "The rest of the states lies in shells that aren't named, such as most elements' outer s, or in no orbital, as between the atoms. Most metals' empty p shells aren't projected on, so their neighbours' counts and shares take in part of that weight.", "The remaining notes are on the crystal's structure and ground state.", "r²SCAN puts the magnetic metals Cr, Fe and Co too low in energy beside many of their compounds, so one that has been made can seem unstable, most of all where that element is among its competing phases.", "r²SCAN can give a metal moments that are too large, or that the real one lacks, and can choose the wrong order."], "structure": {"cell": {"a": 4.176, "b": 5.904, "c": 12.484}, "sites": [["V", "4g", 0, 0.2463, 0], ["V", "8l", 0, 0.2515, 0.3321], ["Cr", "2b", 0, 0.5, 0.5], ["Cr", "4i", 0, 0, 0.1662], ["Cr", "4j", 0.5, 0, 0.3324], ["Ru", "2c", 0.5, 0.5, 0]], "relaxed_in": "r²SCAN", "starting_structure": "a calculated one from the Alexandria database"}, "values": {"filled_shells": {"V 3d": {"electrons_per_atom": 3.9, "centre_eV": -1.7, "lower_mark_eV": -3.5, "upper_mark_eV": -0.4}, "Cr 3d": {"electrons_per_atom": 5.2, "centre_eV": -1.65, "lower_mark_eV": -3.3, "upper_mark_eV": -0.5}, "Ru 4d": {"electrons_per_atom": 7.3, "centre_eV": -3.16, "lower_mark_eV": -4.2, "upper_mark_eV": -1.4}}, "states_at_the_fermi_level_per_eV_per_atom": 0.72, "mean_states_per_eV_per_atom_in_ranges_from_the_fermi_level": {"−1.5 to 0 eV": 1.5, "−0.3 to 0 eV": 0.9, "0 to 0.3 eV": 0.55, "0 to 1.5 eV": 0.52}, "shares_at_the_fermi_level_percent": {"V 3d": 53, "Cr 3d": 29, "Ru 4d": 2, "the rest": 16}, "states_at_the_fermi_level_per_eV_per_atom_of_its_element": {"V 3d": 0.76, "Cr 3d": 0.51, "Ru 4d": 0.16}}, "ground_state": {"method": "r²SCAN", "program": "our DFT code", "energy_above_hull_meV_per_atom": 32, "magnetic_order": "ferrimagnetic"}, "notes_on_the_results": {"notes": ["Within 1.5 eV of the Fermi level the density of states, per eV and atom and averaged over about 0.1 eV, is highest (1.98) at −0.95 eV. It stays above half of that from −2.23 to −0.23 eV, which reaches beyond those 1.5 eV. Within 1.5 eV of the Fermi level it is lowest (0.32) at +0.50 eV."]}, "run_times": {"this_property": ["Our DFT code, r²SCAN single point with density of states (12 atoms, 9×9×9 k-mesh, 17×17×17 k-mesh for the density of states, spin-polarised): 2.4 min on 16 vCPUs (AMD EPYC)."]}}